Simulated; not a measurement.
{"formula": "AgNb4O9(AsO4)", "space_group": "Cmcm", "property": "refractive index and optical absorption", "method": {"name": "r²SCAN by independent particles, moved to HSE06's gap, without excitons, local fields, phonons or spin–orbit coupling", "program": "dft", "known_error": "In our tests on 54 crystals with direct gaps over 1.2 eV, it missed the refractive index measured below the gap by 3% on average, while Abbe numbers were about a quarter too high, and absorption near the edge was often only half the measured."}, "notes": ["The onsets share the error of HSE06's gap. In our tests on 25 oxides of early transition metals to which it gave 2 to 4 eV, HSE06 missed the measured gap, mostly an edge of absorption, by 0.4 eV on average, and was usually too wide.", "Coordinates of k are in the reciprocal axes of the conventional cell.", "The remaining notes are on the crystal's structure and ground state.", "r²SCAN puts Cu's and Ag's filled d levels too high, so such a compound's gap is typically 0.8 to 1.5 eV too narrow, and can close."], "caution": "Some of these results are doubtful; see the notes after them.", "values": {"refractive_index_at_long_wavelengths": 2.06, "electronic_permittivity": 4.23, "refractive_index_at_589_nm": 2.12, "refractive_index_at_589_nm_by_polarisation": {"along a": 2.01, "along b": 2.16, "along c": 2.18}, "birefringence_at_long_wavelengths": 0.159, "birefringence_at_589_nm": 0.179, "abbe_number": 23, "onset_of_direct_absorption_at_1_per_μm_eV": 4.1, "onset_above_band_gap_eV": 0.21, "onset_of_direct_absorption_at_10_per_μm_eV": 4.72, "direct_absorption_at_589_nm_per_μm": 0, "efficiency_of_an_ideal_solar_cell_0.5_μm_thick_by_direct_absorption_percent": 0.0}, "structure": {"cell": {"a": 10.446, "b": 10.472, "c": 10.043}, "sites": [["Ag", "4c", 0, 0.047, 0.25], ["Nb", "8e", 0.3204, 0, 0], ["Nb", "8g", 0.1727, 0.7689, 0.25], ["As", "4c", 0, 0.3421, 0.25], ["O", "4c", 0, 0.8345, 0.25], ["O", "8f", 0, 0.4331, 0.1104], ["O", "8g", 0.126, 0.2415, 0.25], ["O", "16h", 0.1521, 0.3452, 0.6111], ["O", "16h", 0.216, 0.0813, 0.6166]], "relaxed_in": "r²SCAN", "starting_structure": "a guess, made by putting other elements into another crystal's structure, and relaxing or resizing it with learned potentials"}, "ground_state": {"method": "r²SCAN", "program": "dft", "energy_above_hull_meV_per_atom": 6, "magnetic_order": "none"}, "notes_on_the_results": {"notes": ["Every transition is moved up by 1.10 eV, which makes the least direct gap 3.89 eV, as in HSE06. That is also its band gap.", "The transition across r²SCAN's least direct gap, at the zone-boundary point k = (0, 1, 0), is forbidden or nearly so: its Kane energy 2|p|²/m is under 0.01 eV. The first transition at that point whose mean Kane energy is 1 eV or more lies 0.97 eV higher.", "Some polarisation reaches 1 per μm at 4.07 eV, and at 4.24 eV all of them do, a spread of 0.17 eV. By axis, it is first reached at 4.07 eV along a, 4.10 eV along b and 4.24 eV along c.", "Up to 11 eV, the mean ε₂, smoothed by 0.1 eV, has peaks of 6.4 at 5.8 eV and 4.3 at 10.0 eV.", "Spin–orbit coupling, which is left out, narrows the band gap by 0.09 eV, and may move the onsets by as much.", "The remaining notes are on the crystal's structure and ground state.", "The crystal's relaxation began in space group Cmc2_1 with 38 atoms in the primitive cell, and ended within 0.03 Å of the higher symmetry of space group Cmcm."]}, "run_times": {"this_property": ["HSE06 single point with band energies (38 atoms, 3×3×3 k-mesh, bands at 5 k-points): 48 s on 32 vCPUs (AMD EPYC).", "r²SCAN single point with independent-particle optics (38 atoms, 32 k-points, 320 bands, k·p interpolation between the k-points): 5.1 min on 4 vCPUs (AMD EPYC).", "r²SCAN single point with independent-particle optics (38 atoms, 32 k-points, 1 k-point for the optics, 100 empty bands): 94 s on 4 vCPUs (AMD EPYC).", "Together these used 52 vCPU-minutes."]}}